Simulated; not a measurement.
{"formula": "KCaRhH6", "space_group": "F-43m", "property": "Bader charges", "method": {"name": "r²SCAN, with Bader's analysis of the density", "program": "our DFT code", "known_error": "In our tests on over 100 crystals, our DFT code's and VASP's mean charges of an element differed by 0.01 e in the median, and by about 0.3 e at most, in perchlorates, where our DFT code's match a calculation with all the electrons."}, "notes": ["A Bader charge is not an oxidation state: in a salt it's usually smaller, and in an alloy it also counts how the atoms share the space.", "Our own script averages the atoms' charges, and gives any maximum of the density on a bond between two like atoms of a non-metal or metalloid to those atoms.", "The remaining notes are on the crystal's structure and ground state.", "The gap in r²SCAN is typically 20 to 30% too narrow, by our tests."], "values": {"mean_charges_e": {"K": 0.77, "Ca": 1.59, "Rh": 0.06, "H": -0.4}, "mean_basin_volumes_Å3": {"K": 17.4, "Ca": 14.8, "Rh": 17.2, "H": 9.4}}, "structure": {"cell": {"a": 7.51}, "sites": [["K", "4a", 0, 0, 0], ["Ca", "4b", 0.5, 0.5, 0.5], ["Rh", "4c", 0.25, 0.25, 0.25], ["H", "24g", 0.0291, 0.25, 0.25]], "relaxed_in": "r²SCAN", "starting_structure": "a calculated one, made by putting other elements into a structure from the Materials Project or the Crystallography Open Database and relaxing it with the learned potential PET-OMat"}, "ground_state": {"method": "r²SCAN", "program": "our DFT code", "energy_above_hull_meV_per_atom": 0, "magnetic_order": "none"}, "run_times": {"this_property": ["Our DFT code, r²SCAN single point with Bader charges (9 atoms, 7×7×7 k-mesh): 8 s on 4 vCPUs (Intel Xeon)."]}}